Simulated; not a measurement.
{"formula": "Ba2SeCl2", "space_group": "P-3m1", "property": "electric field gradients and quadrupole couplings", "method": {"name": "r²SCAN+rVV10", "program": "dft", "known_error": "In our tests on 74 crystals, 83 quadrupole couplings of various elements lay typically 10% from the measured ones, and within 25% four times in five, though small ones can be far off."}, "notes": ["The gradients are for atoms at rest. Vzz is the tensor's principal value of largest size. A coupling is the size of eQVzz/h, for the isotope's tabulated quadrupole moment Q (Stone, IAEA, INDC(NDS)-0833, 2021).", "The remaining notes are on the crystal's structure and ground state.", "The gap in r²SCAN+rVV10 is typically 20 to 30% too narrow, by our tests."], "values": {"sites": {"Ba": {"Vzz_1e21_V_per_m2": 3.39, "asymmetry": 0.0, "isotope": "137Ba", "quadrupole_coupling_size_MHz": 19.3, "highest_NQR_line_MHz": 9.67}, "Se": {"Vzz_1e21_V_per_m2": -2.41, "asymmetry": 0.0}, "Cl": {"Vzz_1e21_V_per_m2": 0.198, "asymmetry": 0.0, "Vzz_axis": "along c (towards a neighbouring Ba)", "isotope": "35Cl", "quadrupole_coupling_size_MHz": 0.392, "highest_NQR_line_MHz": 0.196}}}, "structure": {"cell": {"a": 4.918, "c": 8.041}, "sites": [["Ba", "2d", "1/3", "2/3", 0.2254], ["Se", "1a", 0, 0, 0], ["Cl", "2d", "1/3", "2/3", 0.6278]], "relaxed_in": "r²SCAN+rVV10", "starting_structure": "a calculated one, made by putting other elements into a structure from the Materials Project or the Crystallography Open Database and relaxing it with the learned potential PET-OMat"}, "ground_state": {"method": "r²SCAN+rVV10", "program": "dft", "energy_above_hull_meV_per_atom": 36, "magnetic_order": "none"}, "notes_on_the_results": {"notes": ["By Löwdin's projections, Cl's p orbital along the axis of Vzz holds 1.83 electrons, and the two across it 1.83 each on average. These counts move charge from anions to cations, so they compare only between sites with like neighbours, and to about 0.03 electron. In our tests an imbalance of under 0.2 electron followed the gradient poorly."]}, "run_times": {"this_property": ["r²SCAN+rVV10 single point with electric field gradients (5 atoms, 288 k-points): 10 s on 4 vCPUs (Intel Xeon).", "r²SCAN+rVV10 single point (5 atoms, 288 k-points): 13 s on 4 vCPUs (Intel Xeon).", "Together these used 92 vCPU-seconds."]}}